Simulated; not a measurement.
{"material": "A free film of β (C2/m) Ga2O3 with (-201) faces, 6 layers of cations thick, at its crystal's own lattice, bare", "series": ["A free film of Ga2O3, about 1.5 nm thick, at its crystal's own lattice, bare. What changes is the phase and its face.", "A free film of β (C2/m) Ga2O3 with (-201) faces, at its crystal's own lattice, bare. What changes is the thickness.", "A free film of β (C2/m) Ga2O3 with (-201) faces, 6 layers of cations thick, bare. What changes is the strain."], "method": "Plane-wave PAW DFT in VASP 6.6.1, with static nuclei and a 600 eV cutoff, on a neutral periodic film of Ga12O18 with 14 Å of vacuum and a dipole correction. It was cut from the crystal's r²SCAN+rVV10 structure (indexed on a cell of 12.246, 3.042 and 5.813 Å at 90.0°, 103.8° and 90.0°), with a face of 3.042 × 7.527 Å at 78.3°. Energies are on a 4×2 k-mesh that is shifted off Γ. Levels are on a 6×2 one with Γ, which can miss a band's edge, and so are HSE06's energies, as differences from r²SCAN+rVV10's. One-shot HSE06 is HSE06's energy and levels on r²SCAN+rVV10's orbitals, without self-consistency. There is no vibrational energy, substrate or electrode. The learned potential PET-MAD, with an electrostatic term of ours, relaxed 159 arrangements of a face on 1 cut between the layers of cations, with the inside held, and then 10 whole films. With its steps, r²SCAN+rVV10 relaxed 1 structure. No larger cell was searched, and no other phase unless the film fell into it. Every atom was free, with no symmetry. The other functionals' values are single points on that structure and on its crystal's. By our own marks, a film keeps its phase if at most a twentieth of its middle layers' bonds break, as few are new, and as vectors they lie within 0.35 Å of the crystal's on average. A bond that moves by over 1.2 Å counts as broken.", "known_errors": ["r²SCAN+rVV10's bare surface energies, as means over Wulff shapes, against 17 measured on oxides, nearly all by calorimetry on powders: 28% off on average (our mark is 25%), and 7 are too large in size; the changes between them are 79% off (mark 50%), and 37 of 49 go the right way. This missed our marks. The measurements disagree too: monoclinic ZrO2 has 3.45 J/m² by its heat of solution (Radha et al., 2009), and 1.93 by that of adsorbing water (Drazin and Castro, 2015).", "r²SCAN+rVV10's shifts of the outer atoms, against 18 from diffraction on TiO2, Al2O3, MgO and ZnO: 64% off on average (our mark is 40%), and 12 are too large in size; 16 of 18 have the right sign. This missed our marks.", "The crystals' ionisation energies in HSE06, one-shot or self-consistent, against 9 from photoemission on oxides and GaN: 7% off on average (our mark is 10%), and 3 are too large in size; the changes between them are 71% off (mark 50%), and 24 of 27 go the right way. This missed our marks.", "A search with twice the effort, from another seed, found a lower form, by over 0.02 J/m², in 0 of 40 bare films that keep their phase. The largest gain was 0.00 J/m², or 0% of their mean surface energy.", "The records give the forms so found, but a film with no such start may have missed as much.", "In PBEsol, Quantum ESPRESSO's energies for each area differ from VASP's by 1.1% on average, in 82 of our bare films.", "On average over the 11 of our bare Ga2O3 films that had both, one-shot HSE06 differs from self-consistent HSE06 by 0.3% in the energy for each area, +0.09 eV (+1.2%) in the ionisation energy and +0.02 eV (+0.5%) in the gap."], "thickness_at_the_crystal's_density_nm": 1.41, "r²SCAN+rVV10_phase": "Of the 28 bonds that its middle has as cut, it has broken 0, and it has made 0 new. As vectors they lie 0.09 Å from the crystal's. The coordination there is 4.9. So it keeps its phase.", "energies": {"about": "The film's energy over that of its crystal, for the area of its two faces, so it's their mean.", "surface_energy_J_per_m2": {"r²SCAN+rVV10": 1.291, "r²SCAN": 1.08, "PBEsol": 0.914, "LDA": 1.075, "one-shot HSE06": 0.946, "spread_as_percent_of_the_main_value": 29}, "the_compound's_usual_phase": "β (C2/m)", "the_film's_energy_over_that_phase's_crystal_meV_per_cation": {"r²SCAN+rVV10": 301.1, "r²SCAN": 251.9, "PBEsol": 213.3, "LDA": 250.7, "one-shot HSE06": 220.7}}, "r²SCAN+rVV10_stress": {"about": "The film's stress beyond its crystal's, as the mean of its two faces. It's positive where a face would shrink, and x is along the cell's first axis.", "surface_stress_N_per_m": {"xx": -2.55, "yy": -2.12, "xy": -0.01}}, "levels_eV": {"the_top's_vacuum_over_the_bottom's": {"r²SCAN+rVV10": 0.0, "r²SCAN": 0.0, "PBEsol": 0.0, "LDA": 0.0}, "about_the_edges": "Against the vacuum beside each face. The film's own edges are its last filled and first empty levels, wherever in the film they lie. The crystal's edges are those of the bulk, placed by the mean potential at the middle layers' cations, so they leave out surface states and confinement.", "the_film's_own_edges": {"r²SCAN+rVV10": {"top": {"ionisation_energy": 8.02, "electron_affinity": 5.08}, "bottom": {"ionisation_energy": 8.02, "electron_affinity": 5.08}, "gap": 2.94}, "one-shot HSE06": {"top": {"ionisation_energy": 8.87, "electron_affinity": 4.77}, "bottom": {"ionisation_energy": 8.87, "electron_affinity": 4.77}, "gap": 4.09}}, "the_crystal's_edges": {"r²SCAN+rVV10": {"top": {"ionisation_energy": 8.32, "electron_affinity": 5.38}, "bottom": {"ionisation_energy": 8.32, "electron_affinity": 5.38}, "gap": 2.94}, "one-shot HSE06": {"top": {"ionisation_energy": 9.17, "electron_affinity": 5.05}, "bottom": {"ionisation_energy": 9.17, "electron_affinity": 5.05}, "gap": 4.12}}}, "r²SCAN+rVV10_structure": {"about": "Coordinations are Hoppe's effective ones, with their weighted bond lengths. An anion's charge is Bader's, with its hydrogens'. A face's anions are those down to 1.2 Å under its outer layer of cations.", "space_group_within_0.05_A": "C2/m", "its_cut_leaves_two_like_faces": true, "the_crystal": {"coordination": 4.9, "bond_A": 1.931, "bader_charge_e": 1.96, "anions": ["4 O on 3 cations at 1.89 Å, -1.30 e", "2 O on 4 cations at 2.01 Å, -1.31 e"]}, "layers_of_cations_from_the_top": {"coordination": [4.6, 4.7, 4.9, 4.9, 4.7, 4.6], "bond_A": [1.915, 1.927, 1.93, 1.93, 1.927, 1.915], "bader_charge_e": [1.93, 1.93, 1.95, 1.95, 1.93, 1.93]}, "each_face's_anions_and_any_foreign_ones_inside": {"top": ["3 O on 3 cations at 1.89 Å, -1.26 e", "1 O on 4 cations at 2.04 Å, -1.31 e"], "bottom": ["3 O on 3 cations at 1.89 Å, -1.26 e", "1 O on 4 cations at 2.04 Å, -1.31 e"]}, "cell_A": [[3.042, 0.0, 0.0], [1.521, 7.371, 0.0], [0.0, 0.0, 26.8]], "fractional_positions": {"O": "0.2085 0.5915 0.7389; 0.8681 0.2729 0.7131; 0.5331 0.9433 0.7087; 0.7268 0.5553 0.6544; 0.4091 0.1911 0.6354; 0.0733 0.8624 0.6256; 0.9605 0.0883 0.5430; 0.2872 0.4347 0.5418; 0.6276 0.7543 0.5375; 0.1816 0.6465 0.4625; 0.5220 0.9661 0.4582; 0.8490 0.3125 0.4570; 0.7357 0.5388 0.3744; 0.4003 0.2099 0.3646; 0.0822 0.8459 0.3456; 0.2763 0.4579 0.2913; 0.9411 0.1283 0.2869; 0.6005 0.8097 0.2611", "Ga": "0.6528 0.7028 0.7186; 0.3087 0.3916 0.6872; 0.9770 0.0557 0.6760; 0.6342 0.7406 0.6069; 0.4040 0.2011 0.5671; 0.7459 0.5169 0.5016; 0.0631 0.8839 0.4984; 0.4055 0.1997 0.4329; 0.1748 0.6607 0.3931; 0.8326 0.3454 0.3240; 0.5004 0.0096 0.3128; 0.1561 0.6984 0.2814"}}, "run_times": ["a crystal's r²SCAN+rVV10 relaxation in VASP, with steps from PET-MAD (10 atoms): 616 s on 16 vCPUs (AMD EPYC).", "a search of the faces with the learned potential PET-MAD, 2 runs (30 atoms): 102 to 108 s each on 16 vCPUs (AMD EPYC).", "a film's r²SCAN+rVV10 relaxation in VASP, with steps from PET-MAD (30 atoms): 1,160 s on 16 vCPUs (Intel Xeon).", "a film's single points in VASP, in r²SCAN+rVV10, r²SCAN, PBEsol and the LDA, with Bader's charges by critic2 (30 atoms): 724 s on 16 vCPUs (AMD EPYC).", "a film's one-shot HSE06 single point in VASP, after one in r²SCAN+rVV10 (30 atoms): 759 s on 16 vCPUs (AMD EPYC).", "a crystal's single points in VASP, in r²SCAN+rVV10, r²SCAN, PBEsol and the LDA, with Bader's charges by critic2 (10 atoms): 376 s on 8 vCPUs (Intel Xeon).", "a crystal's one-shot HSE06 single point in VASP, after one in r²SCAN+rVV10, 2 runs (10 atoms): 211 to 464 s each on 16 vCPUs (AMD EPYC, Intel Xeon).", "a crystal's single points in VASP, in r²SCAN+rVV10, r²SCAN, PBEsol and the LDA, with Bader's charges by critic2 (10 atoms): 281 s on 16 vCPUs (Intel Xeon)."]}